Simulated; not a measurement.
{"formula": "NiFeV4O12", "space_group": "C2", "property": "band gap and magnetic moments under pressure", "method": {"name": "r²SCAN+U (U = 2.4 eV on Ni, 2.5 eV on Fe and 1 eV on V), from cells of slightly less and more volume with the shape and atoms relaxed, at 0 K", "program": "dft", "known_error": "In our tests of r²SCAN on nine mostly stiff crystals without moments, the gap's dE/d ln V was on average 1.0 eV from the measured one and its dE/dP 7 meV per GPa, though a soft crystal's error per GPa can be many times that, and those tests say nothing of a magnet's slopes."}, "notes": ["The remaining notes are on the crystal's structure and ground state.", "In our tests on oxides, the gap in r²SCAN with a U missed measured ones by 0.5 eV on average, and was about as often too wide as too narrow.", "r²SCAN+U can choose the wrong magnetic order, or give one to a crystal that really has none."], "caution": "The crystal's structure or ground state is in some doubt; see the notes after the results.", "structure": {"cell": {"a": 9.927, "b": 8.966, "c": 5.78, "beta": 110.76}, "sites": [["Ni", "2a", 0, -0.0004, 0], ["Fe", "2b", 0, 0.1682, 0.5], ["V", "4c", 0.2022, 0.6761, 0.9904], ["V", "4c", 0.2038, 0.4942, 0.4945], ["O", "4c", 0.1143, 0.0039, 0.3844], ["O", "4c", 0.1168, 0.1648, 0.9008], ["O", "4c", 0.1368, 0.5935, 0.6939], ["O", "4c", 0.141, 0.5755, 0.1974], ["O", "4c", 0.1458, 0.8497, 0.9731], ["O", "4c", 0.1467, 0.3208, 0.4738]], "relaxed_in": "r²SCAN+U (U = 2.4 eV on Ni, 2.5 eV on Fe and 1 eV on V)", "starting_structure": "a calculated one from the Materials Project"}, "values": {"gap_slope_with_pressure_meV_per_GPa": -31.6, "gap_slope_with_log_volume_eV": 2.09, "least_direct_gap_slope_with_log_volume_eV": 1.78, "log_moment_slope_with_log_volume": -0.04, "hydrostatic_bulk_modulus_GPa": 66.0}, "ground_state": {"method": "r²SCAN+U", "program": "dft", "energy_above_hull_meV_per_atom": 16, "band_gap_eV": 1.23, "magnetic_order": "ferromagnetic", "kind_of_order_is_decided_in_this_method": false}, "notes_on_the_results": {"notes": ["With 2% less and more volume (steps of 0.02 in ln V), and the shape and atoms relaxed, in the same magnetic order, the pressure changes by +1.37 and −1.27 GPa, which is a bulk modulus of 66.0 GPa. Each 1% of volume changes a by 0.26%, b by 0.44% and c by 0.26%, and the angles too.", "The r²SCAN+U gap changes by −39 meV when squeezed and by +44 meV when stretched, so dE/d ln V is 2.09 eV and dE/dP is −31.6 meV per GPa.", "The least direct gap changes by −34 meV when squeezed and by +37 meV when stretched, so its dE/d ln V is 1.78 eV and its dE/dP is −26.9 meV per GPa.", "The integral of the spin density's size, which is 0.34 μB per atom, changes by +0.08% when squeezed and by −0.08% when stretched, so d ln m/d ln V is −0.04. The net moment doesn't change.", "The remaining notes are on the crystal's structure and ground state.", "The magnetic order is undecided, since the lowest states are too close to rank with confidence.", "The gap depends on the order: in r²SCAN+U and on the same k-points, another state, with opposed spins and no net moment, has a gap that is 0.06 eV wider."]}, "run_times": {"this_property": ["r²SCAN+U relaxation in a fixed cell, 7 runs (18 atoms, 168 k-points, spin-polarised): from 55 s (2 steps) to 2.2 min (5 steps) on 16 vCPUs (AMD EPYC), summing to 10 min.", "r²SCAN+U single point with band energies, 3 runs (18 atoms, 168 k-points, bands at 63 k-points, spin-polarised): 38 to 46 s each on 16 vCPUs (AMD EPYC), summing to 2.1 min.", "Together these used 3.4 vCPU-hours."]}}